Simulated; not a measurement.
{"formula": "Cs3K2IrO6", "space_group": "C2/m", "property": "plasma frequency and Fermi velocity", "method": {"name": "r²SCAN", "program": "The DFT code and BoltzTraP2 26.3.1", "known_error": "In our tests on 28 metals, its plasma frequencies missed the measured ones by 13% in the median and were mostly too high, most of all in the magnets Fe and FeSn, at 1.7 and 2.6 times the measured."}, "notes": ["BoltzTraP2 interpolated the bands from 654 irreducible k-points. The sums over the Fermi surface are at 300 K, without spin–orbit coupling. The plasma frequency is Drude's, unscreened. All electrons are taken to have one mean free path λ, which isn't calculated. Correlations that make electrons heavier are left out.", "These are the figures of the magnetic order that is given, and can change much with that order.", "The remaining notes are on the crystal's structure and ground state.", "Without a U, r²SCAN can turn an insulating oxide or halide with moments into a metal.", "The magnetic orders were compared without spin–orbit coupling, which is strong on Ir, and can change which is lowest.", "r²SCAN can give a metal moments that are too large, or that the real one lacks, and can choose the wrong order."], "caution": "The crystal's structure or ground state is in some doubt; see the notes after the results.", "structure": {"cell": {"a": 6.543, "b": 11.291, "c": 6.698, "beta": 109.01}, "sites": [["Cs", "2a", 0, 0, 0], ["Cs", "4g", 0, 0.3295, 0], ["K", "4h", 0, 0.1662, 0.5], ["Ir", "2d", 0, 0.5, 0.5], ["O", "4i", 0.3188, 0, 0.6804], ["O", "8j", 0.1803, 0.3798, 0.6715]], "relaxed_in": "r²SCAN", "starting_structure": "a calculated one from the Alexandria database"}, "values": {"plasma_frequency_eV": 0.86, "rms_fermi_velocity_1e5_m_per_s": 1.02, "resistivity_times_mean_free_path_1e-16_ohm_m2": 76.1, "lowest_plasma_frequency_eV": 0.26, "highest_plasma_frequency_eV": 1.3, "resistivity_times_mean_free_path_along_best_axis_1e-16_ohm_m2": 37.2, "resistivity_times_mean_free_path_along_worst_axis_1e-16_ohm_m2": 580, "spin_polarisation_of_current_percent": 100}, "ground_state": {"method": "r²SCAN", "program": "dft", "energy_above_hull_meV_per_atom": 18, "magnetic_order": "ferromagnetic", "kind_of_order_is_decided_in_this_method": false}, "notes_on_the_results": {"notes": ["The plasma frequency is 1.30 eV at 10° from [101], 0.68 at 12° from [10−1] and 0.26 along b, with a root mean square of 0.86.", "The resistivity times λ is 37.2 × 10⁻¹⁶ Ω m² at 19° from the normal to the ab plane, 92.6 at 19° from a and 580 along b, with a harmonic mean of 76.1.", "The mean plasma frequency is 0.86 eV for the majority spin and 0.00 eV for the minority spin, which add in squares. In these sums the two spins have 0.54 and 0.00 states per eV and atom. With one relaxation time, the current's spin polarisation is 100%, in favour of the majority spin.", "The remaining notes are on the crystal's structure and ground state.", "The magnetic order is undecided, since the lowest states are too close to rank with confidence.", "Spin–orbit coupling takes the ground state's density of states at the Fermi level from 0.50 to 0.38 per eV per atom."]}, "run_times": {"this_property": ["r²SCAN single point with band energies, 5 runs (12 atoms, 8×8×8 k-mesh, spin-polarised): from 46 s (bands at 94 k-points) to 97 s (bands at 320 k-points) on 16 vCPUs, summing to 5.8 min.", "BoltzTraP2, band interpolation and Boltzmann transport, 3 runs (12 atoms, 4 bands): from 3 s (94 irreducible k-points) to 4 s (654 irreducible k-points) on 4 vCPUs (AMD EPYC), summing to 10 s.", "Together these used 93 vCPU-minutes."]}}